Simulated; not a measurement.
{"formula": "LiVO2", "space_group": "C2/m", "property": "sound speeds, the Debye temperature, and rough estimates of the thermal conductivity", "method": {"name": "Christoffel's equation for sound, starting from the crystal as relaxed in PBE+U (U = 2.4 eV on V)", "program": "dft", "run_in": "PBE+U", "by_quantity": ["Debye temperature, longitudinal speed of sound, transverse speed of sound: PBE+U, from the elastic constants"], "in_general": "The elastic constants, from strained cells in the ground state's own method, give the speeds and the Debye temperature. Cahill's model gives the conductivity of a glass, and Slack's formula a rough one for the crystal, with no scattering calculated and the anharmonicity guessed from Poisson's ratio. In our test on 51 measured crystals, with r²SCAN's elastic constants, Slack's was typically off by a factor of 2.6, either way. The ground state's own program gives the stresses. Our own scripts fit the elastic constants to them, and apply the published formulas."}, "structure": {"cell": {"a": 5.137, "b": 2.939, "c": 5.211, "beta": 109.99}, "sites": [["Li", "2a", 0, 0, 0], ["V", "2d", 0, 0.5, 0.5], ["O", "4i", 0.2397, 0, 0.7305]], "relaxed_in": "PBE+U (U = 2.4 eV on V)", "starting_structure": "a calculated one from the Materials Project"}, "values": {"longitudinal_sound_speed_of_a_polycrystal_in_km/s": 7.24, "shear_sound_speed_of_a_polycrystal_in_km/s": 4.16, "Debye_mean_of_the_sound_speeds_in_km/s": 4.53, "highest_sound_speed_in_any_direction_in_km/s": 8.8, "lowest_sound_speed_in_any_direction_in_km/s": 3.18, "acoustic_impedance_of_a_polycrystal_in_MRayl": 29.2, "Debye_temperature_from_the_elastic_constants_in_K": 642, "least_lattice_thermal_conductivity_at_300_K_by_Cahill's_model_in_W/(m_K)": 1.5, "lattice_thermal_conductivity_at_300_K_by_Slack's_formula_in_W/(m_K)": 23.1}, "notes_on_the_results": {"notes": ["Sound, from the elastic constants by the DFT code's PBE+U: in a polycrystal 7.24 km/s lengthwise and 4.16 in shear, from a bulk modulus of 118 GPa, a shear modulus of 70.0 GPa and a density of 4.04 g/cm³. Its acoustic impedance is 29.2 MRayl.", "The three waves' speeds in km/s are 7.77, 4.66 and 3.35 along a; 8.80, 4.81 and 3.21 along b; 6.94, 3.94 and 3.58 along c. Over all directions they range from 3.18 to 8.80.", "Debye temperature: 642 K, from a mean speed of 4.53 km/s, which is over the single crystal's directions and weights the slowest waves most.", "Cahill's model gives 1.50 W/(m K) at 300 K for the conductivity that its lattice would have as a glass, which is roughly the least that it could have.", "Slack's formula gives 23 W/(m K) at 300 K, for 4 atoms in the primitive cell and a Grüneisen parameter of 1.51, which is only guessed from Poisson's ratio, 0.25. No scattering of phonons was calculated."]}, "run_times": {"this_calculation": ["PBE+U relaxation in a fixed cell for the elastic constants, 9 runs (8 atoms, 240 k-points, spin-polarised): from 6 s (1 step) to 15 s (4 steps) on 16 vCPUs, summing to 84 s."]}}